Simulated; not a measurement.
{"title": "The residual resistivity of Al8Mo3 (space group C2/m) with Al on sites of Mo, 6.1 for each 100 of all its sites, which is 22% of its Mo sites", "composition, at.%": {"Al": 78.8, "Mo": 21.2}, "the perfect crystal": "Al8Mo3 (space group C2/m), C2/m (12)", "series": ["The residual resistivity of Al8Mo3 (space group C2/m) with Al on sites of Mo", "The residual resistivity of Al8Mo3 (space group C2/m) with defects, about 6 for each 100 of all the crystal's sites", "The residual resistivity of aluminides with Al on sites of the other element, about 6 for each 100 of all the crystal's sites"], "method": "The Kubo–Greenwood formula, summed by our own script on the levels and velocities of plane-wave PAW DFT in VASP 6.6.1, in r²SCAN, PBEsol and LDA, all on structures that PBEsol relaxed at 400 eV on 2×2×2 k-points. Each method has one self-consistent run on each cell, on 8 other inequivalent k-points, at 400 eV, with a Gaussian smearing of 0.1 eV and the PBE PAW datasets Al and Mo. The runs have no spin, and no moments were tried. A periodic cell conducts perfectly by itself, so each one's conductivity, as a mean over directions, was summed with an added scattering rate η of 0.1 to 0.5 eV (a Lorentzian's half width), and fitted to 1/(ρ + aη) + cη. The result is the cells' mean ρ, and the extrapolation is our own. The atoms are at rest, so it leaves out phonons, as well as grain boundaries, surfaces, spin–orbit coupling and localisation beyond the cell.", "structures found by": "Three supercells of different shapes each had 144 Al and 54 Mo sites. In each, 12 random Mo atoms were replaced by Al. Each cell was shaken and relaxed on the learned potential PET-MAD, and PBEsol then relaxed its atoms and its cell. The disorder is frozen in, and wasn't annealed. We didn't calculate whether the crystal would hold so much, or would hold it in this form, so a real film may instead have other defects, clusters or a second phase.", "our tests": "We compared about 680 of our results with about 3 defects for each 100 sites, in PBEsol, with the dilute limit by another method and program, which they needn't match exactly. In hosts with ample carriers, about 530 defects with no spin gave a median of 0.99 times that limit, with four fifths between 0.78 and 1.22 times, and all between 0.3 and 2.5. Another 70 weak scatterers, whose limit is under 5 µΩ·cm, gave 0.8 to 2.3 times, and 34 that were run with spin 0.2 to 1.9. In semimetals and other hosts with few carriers, 46 gave 0.1 to 3.3 times. That leaves out the cases that we call unresolved and ten whose guests lay in another place, and no larger amount was compared. The functionals share these errors, so their spread is no bound on them.", "lab check": "This method narrowly passed its lab check on crystals. r²SCAN (or PBEsol, for three with moments) was off by a factor of 1.32 on average, where our limit for passing is 1.35, against the measured residual resistivities of 21 crystals with 2 to 26% of vacancies or solutes. It gave 0.6 to 1.3 times the measured value, but 3.5 times for one nitride whose perfect crystal is unstable. It put in the right order all ten pairs that differ only in amount, and whose measured values differ by over 20%. None had interstitials or exchanged atoms, and none was of NiAl, TiN, Ru, Mo, Rh or Ir.", "doubts": ["Some of these results are doubtful; see the notes after them."], "results": {"r²SCAN": {"the residual resistivity, in µΩ·cm": 376, "the same from each cell alone, µΩ·cm": [349, 353, 425], "the same from η of 0.2 to 0.6 eV, µΩ·cm": 371, "the same for the perfect crystal, which should give zero, µΩ·cm": 695.0, "states at the Fermi level, per eV and atom": 0.29, "the perfect crystal's states there": 0.04}, "PBEsol": {"the residual resistivity, in µΩ·cm": 358, "the same from each cell alone, µΩ·cm": [333, 338, 404], "the same from η of 0.2 to 0.6 eV, µΩ·cm": 352, "the same for the perfect crystal, which should give zero, µΩ·cm": 862.9, "states at the Fermi level, per eV and atom": 0.32, "the perfect crystal's states there": 0.046}, "LDA": {"the residual resistivity, in µΩ·cm": 357, "the same from each cell alone, µΩ·cm": [332, 336, 402], "the same from η of 0.2 to 0.6 eV, µΩ·cm": 350, "the same for the perfect crystal, which should give zero, µΩ·cm": 860.9, "states at the Fermi level, per eV and atom": 0.32, "the perfect crystal's states there": 0.046}}, "the methods' range, as % of their mean": 5, "the resistivity over the number of defects for each 100 of all the sites, µΩ·cm": {"r²SCAN": 62, "PBEsol": 59, "LDA": 59}, "each element's rough share of the states at the Fermi level within the atoms' spheres, in r²SCAN, %": {"Al": 23, "Mo": 77}, "the relaxed cells, in PBEsol": {"density, g/cm³": 4.57, "the perfect crystal's density, g/cm³": 5.13, "swelling over the perfect crystal with as many sites, % by volume (unsure by 0.5 points or more)": 2.0, "the largest principal strain of any cell against the perfect crystal, at equal volumes, % (unsure by up to 2 points)": 2.3, "rms move of the atoms from their sites, Å": 0.15, "shortest and typical distance from an atom of the first element to the nearest of the second, Å": {"Mo–Mo": [3.24, 3.36], "Mo–Al": [2.54, 2.6], "Al–Al": [2.56, 2.67]}}, "the first cell": {"vectors, Å": [[-2.543, -9.18, -9.922], [-13.642, 5.5, 0.182], [2.018, 11.022, -9.99]], "atoms, Å": [["Al", -13.52, 3.68, -10.6], ["Al", -5.25, 12.81, -9.0], ["Al", -7.88, 12.73, -8.05], ["Al", -10.78, 3.73, -11.56], ["Al", -12.97, 3.63, -16.9], ["Al", -8.14, 3.73, -12.61], ["Al", -11.9, 3.85, -14.28], ["Al", -9.35, 3.77, -15.27], ["Al", -11.56, 12.86, -9.92], ["Al", -13.48, -0.05, -10.66], ["Al", -5.22, 9.19, -9.02], ["Al", -7.85, 9.2, -8.04], ["Al", -10.83, 0.01, -11.5], ["Al", -10.46, 9.22, -6.98], ["Al", -8.17, -0.02, -12.59], ["Al", -11.96, -0.02, -14.08], ["Al", -9.19, -0.02, -15.11], ["Al", -8.93, 1.85, -10.75], ["Al", -0.65, 10.91, -9.07], ["Al", -3.28, 10.8, -8.12], ["Al", -6.29, 1.82, -11.83], ["Al", -5.97, 10.99, -7.19], ["Al", -3.65, 1.88, -12.7], ["Al", -7.42, 1.98, -14.47], ["Al", -4.79, 1.97, -15.37], ["Al", -10.99, 5.46, -0.77], ["Al", -5.24, 5.58, -9.03], ["Al", -7.92, 5.65, -8.02], ["Al", -8.34, 5.44, -1.69], ["Al", -10.5, 5.55, -6.97], ["Al", -5.66, 5.45, -2.65], ["Al", -9.46, 5.36, -4.38], ["Al", -6.86, 5.41, -5.29], ["Al", -11.7, 5.48, -9.7], ["Al", -8.93, -1.91, -10.75], ["Al", -0.68, 7.41, -9.04], ["Al", -3.3, 7.49, -8.16], ["Al", -6.32, -1.84, -11.7], ["Al", -5.99, 7.37, -7.2], ["Al", -3.64, -1.88, -12.66], ["Al", -4.9, 7.15, -4.55], ["Al", -2.26, 7.16, -5.46], ["Al", -4.42, 0.01, -10.82], ["Al", -12.28, 5.55, -18.85], ["Al", 1.32, 9.13, -8.17], ["Al", -1.78, 0.03, -11.66], ["Al", -3.97, -0.02, -16.99], ["Al", -12.74, 5.52, -12.41], ["Al", -2.74, 0.01, -14.47], ["Al", -13.89, 5.52, -15.16], ["Al", -5.55, -0.04, -13.71], ["Al", -8.93, 12.83, -10.75], ["Al", -5.21, 1.88, -9.05], ["Al", -7.92, 1.8, -8.13], ["Al", -8.31, 1.82, -1.64], ["Al", -10.58, 1.79, -7.07], ["Al", -5.67, 1.84, -2.8], ["Al", -9.36, 1.81, -4.42], ["Al", -6.84, 1.82, -5.36], ["Al", -11.7, 1.91, -9.65], ["Al", -8.97, -5.51, -10.73], ["Al", -0.62, 3.69, -9.02], ["Al", -3.32, 3.73, -8.19], ["Al", -3.79, 3.6, -1.77], ["Al", -6.03, 3.68, -7.12], ["Al", -3.66, -5.47, -12.59], ["Al", -4.82, 3.69, -4.55], ["Al", -2.28, 3.75, -5.42], ["Al", -7.06, 3.72, -9.94], ["Al", -8.9, 5.59, -10.74], ["Al", -5.21, -5.48, -9.02], ["Al", -5.85, 5.57, -18.05], ["Al", -6.27, 5.71, -11.79], ["Al", -8.52, 5.51, -17.15], ["Al", -3.64, 5.54, -12.73], ["Al", -7.36, 5.43, -14.51], ["Al", -4.75, 5.36, -15.44], ["Al", -4.42, -3.68, -10.81], ["Al", -9.68, 10.97, -8.93], ["Al", -12.31, 11.09, -7.97], ["Al", -1.75, -3.67, -11.66], ["Al", -1.41, 5.51, -7.28], ["Al", -12.71, 1.92, -12.54], ["Al", -0.29, 5.48, -4.53], ["Al", -13.96, 1.87, -15.07], ["Al", -11.13, 1.75, -15.83], ["Al", -8.92, 9.17, -10.75], ["Al", -5.23, -1.89, -9.04], ["Al", -7.84, -1.8, -8.17], ["Al", -6.29, 9.07, -11.77], ["Al", -10.51, -1.86, -7.11], ["Al", -3.63, 9.19, -12.75], ["Al", -7.44, 9.29, -14.49], ["Al", -6.81, -1.66, -5.45], ["Al", -4.4, 10.94, -10.85], ["Al", -0.65, 0.04, -9.0], ["Al", -3.29, 0.01, -8.17], ["Al", -3.8, 0.05, -1.83], ["Al", -5.99, 0.06, -7.23], ["Al", -1.12, 0.01, -2.86], ["Al", -4.84, 0.01, -4.56], ["Al", -2.34, 0.0, -5.4], ["Al", -7.01, 0.06, -9.99], ["Al", -13.22, 5.5, -5.92], ["Al", -1.85, 1.79, -0.92], ["Al", -9.73, 7.41, -8.92], ["Al", -12.34, 7.32, -7.9], ["Al", -12.89, 7.28, -1.63], ["Al", -1.42, 1.93, -7.17], ["Al", -10.22, 7.27, -2.56], ["Al", -0.32, 2.03, -4.48], ["Al", -11.38, 7.45, -5.16], ["Al", -8.62, 7.43, -5.96], ["Al", -4.4, 3.73, -10.87], ["Al", -14.31, -1.88, -8.95], ["Al", -1.27, 3.68, -18.13], ["Al", -1.79, 3.69, -11.72], ["Al", -3.94, 3.63, -17.21], ["Al", -12.73, 9.16, -12.57], ["Al", -2.82, 3.68, -14.48], ["Al", -0.33, 3.66, -15.31], ["Al", -5.13, 3.62, -19.74], ["Al", -11.14, 9.16, -15.86], ["Al", -4.4, 7.37, -10.77], ["Al", -14.33, 1.79, -8.81], ["Al", -3.3, -3.7, -8.14], ["Al", -1.78, 7.31, -11.77], ["Al", -5.98, -3.66, -7.11], ["Al", 0.87, 7.34, -12.66], ["Al", -2.73, 7.34, -14.56], ["Al", -2.27, -3.71, -5.41], ["Al", -5.53, 7.35, -13.85], ["Al", 0.14, 9.26, -10.91], ["Al", -9.79, 3.72, -8.91], ["Al", -12.42, 3.75, -7.79], ["Al", -12.93, 3.76, -1.66], ["Al", -1.44, -1.88, -7.17], ["Al", -10.24, 3.61, -2.58], ["Al", -13.98, 3.49, -4.31], ["Al", -11.35, 3.5, -5.21], ["Al", -13.48, 7.42, -10.62], ["Al", -9.76, -3.67, -8.96], ["Al", -10.38, 7.46, -17.97], ["Al", -10.85, 7.33, -11.52], ["Al", -13.05, 7.35, -16.97], ["Al", -8.19, 7.37, -12.6], ["Al", -11.91, 7.18, -14.26], ["Al", -9.24, 7.25, -15.23], ["Al", 0.15, 5.45, -10.84], ["Al", -9.8, -0.07, -8.95], ["Al", -12.43, -0.23, -7.93], ["Al", -10.84, 10.92, -11.61], ["Al", -15.07, -0.08, -6.98], ["Al", -8.18, 11.01, -12.57], ["Al", -11.95, 11.13, -14.26], ["Al", -11.34, 0.09, -5.19], ["Mo", -14.62, 3.71, -13.11], ["Mo", -6.64, 3.63, -16.49], ["Mo", -11.64, 9.25, -9.69], ["Mo", -14.6, 0.0, -13.12], ["Mo", -4.15, 9.16, -6.29], ["Mo", -7.04, 10.98, -9.96], ["Mo", -10.04, 1.83, -13.25], ["Mo", -2.08, 1.83, -16.49], ["Mo", -12.11, 5.48, -3.39], ["Mo", -4.13, 5.54, -6.55], ["Mo", -7.05, 7.45, -9.87], ["Mo", -10.09, -1.87, -13.24], ["Mo", 0.43, 7.34, -6.49], ["Mo", -2.46, 9.15, -10.14], ["Mo", -11.17, 5.55, -16.41], ["Mo", -12.11, 1.82, -3.22], ["Mo", -4.1, 1.87, -6.56], ["Mo", -7.55, 3.63, -3.32], ["Mo", 0.51, 3.75, -6.53], ["Mo", -9.64, 5.51, -19.78], ["Mo", -9.99, 5.54, -13.29], ["Mo", -2.09, 5.47, -16.5], ["Mo", -2.51, 5.54, -9.94], ["Mo", -5.54, -3.71, -13.31], ["Mo", -11.65, -1.97, -9.92], ["Mo", -10.06, 9.14, -13.32], ["Mo", -4.1, -1.83, -6.53], ["Mo", -7.52, 0.01, -3.33], ["Mo", -2.52, 1.89, -9.92], ["Mo", -2.95, 1.87, -3.46], ["Mo", -5.48, 3.74, -13.37], ["Mo", -7.06, -3.77, -9.95], ["Mo", -13.26, 1.74, -6.34], ["Mo", -2.56, -1.87, -9.91], ["Mo", -3.0, -1.86, -3.41], ["Mo", -8.71, 3.61, -6.45], ["Mo", -0.56, 1.88, -19.86], ["Mo", -0.98, 1.84, -13.35], ["Mo", -6.63, 7.39, -16.4], ["Mo", -2.54, -5.54, -9.95], ["Mo", -0.98, 5.51, -13.37], ["Mo", -8.73, -0.01, -6.43]]}, "notes_on_the_results": {"doubts": ["Above about 300 µΩ·cm, localisation and the functionals' too small gaps matter, so the true value may be far higher.", "The perfect crystal should give zero, but gives 700 µΩ·cm in r²SCAN, 860 µΩ·cm in PBEsol and 860 µΩ·cm in LDA, as the fit can take low transitions between a crystal's own bands for scattering. But these cells' spectrum in PBEsol is flat on average up to 0.3 eV, and each method's value is within 10% of what its lowest 0.05 eV gives with no fit, so the fit probably doesn't err so here.", "The perfect crystal has few or slow carriers, which so few k-points sample poorly, so with few or weak defects the value may be off severalfold."]}, "run_times": ["relaxations with the learned potential PET-MAD, and not DFT, 4 runs (198 atoms): 48 to 103 s each on 4 vCPUs (AMD EPYC).", "PBEsol relaxation, in VASP, 4 runs (198 atoms): 684 to 1,584 s each on 32 vCPUs (AMD EPYC, Intel Xeon).", "r²SCAN single point with optical matrix elements, in VASP, 6 runs (198 atoms): 1,044 to 1,552 s each on 32 vCPUs (AMD EPYC, Intel Xeon).", "PBEsol single point with optical matrix elements, in VASP, 6 runs (198 atoms): 520 to 1,723 s each on 32 vCPUs (AMD EPYC, Intel Xeon).", "LDA single point with optical matrix elements, in VASP, 6 runs (198 atoms): 703 to 1,240 s each on 32 vCPUs (AMD EPYC, Intel Xeon)."]}